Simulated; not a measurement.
{"formula": "Y3MgIn2", "space_group": "Cmmm", "property": "optical response and colour of a metal", "method": {"name": "r²SCAN", "program": "dft", "known_error": "In our tests on 21 metals, its reflectance near 633 nm missed the measured one by 4 percentage points in the median, but by 19 to 28 in copper, TiN and AuAl₂, and in an earlier test by 38 in VN."}, "notes": ["The spectrum is that of independent particles, without local fields or spin–orbit coupling. The free electrons' damping isn't calculated, but taken as 0.1 eV. The transitions between bands are smeared by 0.1 eV, and their lifetimes, which would smooth peaks and dips, are left out.", "A reflectance is a flat surface's at normal incidence, and the colour is that of its mirror reflection in daylight. They and ε are means over polarisations. The film is free-standing and has that mean ε, and the sunlight is AM1.5G. The sphere is far smaller than the wavelength, and a value for a range is a mean over photon energy.", "The lowest plasmon is taken as the first energy at which ε₁ rises through zero with an ε₂ under 2, or under 5 if that zero is sharp. The strongest peak of energy loss can lie far higher. Over 8 eV ε₁ often grazes zero, so the plasmon can be many eV wide, and another zero could have counted. Its energy hasn't been tested against measurement."], "values": {"unscreened_plasma_energy_of_free_electrons_eV": 3.03, "least_unscreened_plasma_energy_over_polarisations_eV": 2.22, "polarisation_of_plasmon_and_onset": "along c", "lowest_plasmon_eV": 12.25, "interband_onset_eV": null, "reflectance_percent": {"450 nm": 58, "550 nm": 59, "633 nm": 59, "650 nm": 59}, "permittivity_at_633_nm": {"ε1": -1.5, "ε2": 27}, "interband_ε2": {"0.5 eV": 15, "0.75 eV": 15, "1 eV": 19, "1.25 eV": 31, "1.5 eV": 33, "2 eV": 26, "3 eV": 11, "5 eV": 5.2}, "plasmonic_quality_−ε1/ε2_at_633_nm": 0.06, "colour_CIELAB": {"L*": 81, "a*": 0, "b*": 1, "C*": 1}, "sunlight_absorbed_by_an_opaque_piece_percent": 44, "daylight_through_a_10_nm_film_percent": 20, "width_of_hyperbolic_range_eV": 0.0, "absorption_of_a_small_sphere_in_water_um2_per_um3": {"400 to 700 nm": 16, "700 to 1350 nm": 3.6}, "mean_interband_ε2_from_800_to_2500_nm": 23}, "structure": {"cell": {"a": 5.272, "b": 15.928, "c": 3.81}, "sites": [["Y", "2a", 0, 0, 0], ["Y", "4i", 0, 0.3297, 0], ["Mg", "2c", 0.5, 0, 0.5], ["In", "4j", 0, 0.159, 0.5]], "relaxed_in": "r²SCAN", "starting_structure": "a calculated one from the Alexandria database"}, "ground_state": {"method": "r²SCAN", "program": "dft", "energy_above_hull_meV_per_atom": 26, "magnetic_order": "none"}, "notes_on_the_results": {"notes": ["The free electrons' plasma energy is 3.03 eV (3.3 along a, 2.2 along b and 3.4 along c). The plasmon is given for light polarised along c, where the crystal conducts best. That polarisation's ε₁ first rises through zero at 0.58 eV, but with an ε₂ of 19 that is too damped to count as a plasmon. The lowest zero that is sharp, or has little loss, is the plasmon at 12.25 eV.", "Up to 8 eV, the mean ε₂ of the transitions between bands has local peaks of 35 at 1.4 eV and 6.5 at 6.0 eV. For light polarised along c, the ε₂ of the transitions between bands is already over 1 at 0.3 eV, the lowest energy that is looked at, so no onset is given. A clear window, in which it stays under 1 just above the plasmon, is looked for only where the plasmon lies under 5 eV.", "At 633 nm, by axis, ε is 1.7 + 27i along a, −3.8 + 29i along b and −2.4 + 26i along c. Depending on the polarisation, it reflects 57% along a, 62% along b and 59% along c, a contrast of 4 points by the unrounded values.", "The absorption of a small sphere of it in water has no strong, clear peak between 0.5 and 5 eV, but rises to 88 μm² per μm³ by 5 eV. The sphere's plasmon needs ε₁ near −3.5 and a small ε₂.", "From 1.83 eV to 2.03 eV, ε₁ is negative for one polarisation and positive for another, and that is the widest of several such stretches. But to count as hyperbolic it has to be larger in size than ε₂ in both, and no such range is 0.05 eV wide. Within that stretch it comes nearest at 1.93 eV, where ε is 2.6 + 27i along a, −3.1 + 29i along b and −1.8 + 26i along c."]}, "run_times": {"this_property": ["r²SCAN single point with independent-particle optics (6 atoms, 384 k-points, 60 empty bands, k·p interpolation between the k-points): 12 min on 4 vCPUs (AMD EPYC)."]}}